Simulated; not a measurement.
{"formula": "MgZr5Ru6", "space_group": "Immm", "property": "Mössbauer parameters", "of": {"nucleus": "99Ru"}, "method": {"name": "r²SCAN", "program": "dft", "known_error": "In our tests its isomer shifts missed 11 measured ones by 0.06 mm/s on average, of a range of 1.9."}, "notes": ["The parameters are for atoms at rest. Velocities are for the γ ray of 89.4 keV. The coupling is eQVzz, for the excited level's tabulated quadrupole moment Q of +231 mb (Stone, IAEA, INDC(NDS)-0833, 2021). A site's number counts its element's sites in the structure's order.", "The isomer shift is against Ru metal, from the density at the nucleus by a straight line that is fitted to the measured shifts of 11 sites. Four of those are complex ions, which we calculated in salts of our own choice. We haven't compared this nucleus's calculated couplings with measured ones."], "values": {"sites": {"Ru1": {"isomer_shift_mm_per_s": -0.14, "quadrupole_coupling_mm_per_s": 0.3, "Vzz_1e21_V_per_m2": 3.89, "asymmetry": 0.51, "Vzz_axis": "along c"}, "Ru2": {"isomer_shift_mm_per_s": -0.1, "quadrupole_coupling_mm_per_s": -0.22, "Vzz_1e21_V_per_m2": -2.8, "asymmetry": 0.57, "Vzz_axis": "along its bonds to Mg and Zr"}}, "mean_isomer_shift_mm_per_s": -0.11}, "structure": {"cell": {"a": 4.572, "b": 6.485, "c": 13.678}, "sites": [["Mg", "2a", 0, 0, 0], ["Zr", "2d", 0.5, 0, 0.5], ["Zr", "4i", 0, 0, 0.3314], ["Zr", "4j", 0.5, 0, 0.1584], ["Ru", "4h", 0, 0.2422, 0.5], ["Ru", "8l", 0, 0.2532, 0.1687]], "relaxed_in": "r²SCAN", "starting_structure": "a calculated one from the Alexandria database"}, "ground_state": {"method": "r²SCAN", "program": "dft", "energy_above_hull_meV_per_atom": 0, "magnetic_order": "none"}, "notes_on_the_results": {"notes": ["By Löwdin's projections, Ru1's d orbitals hold 7.56 electrons, and dxy + dx²−y² − (dxz + dyz)/2 − dz² is +0.09, with z along the axis of Vzz; Ru2's d orbitals hold 7.49 electrons, and dxy + dx²−y² − (dxz + dyz)/2 − dz² is −0.07, with z along the axis of Vzz. These counts move charge from anions to cations, so they compare only between sites with like neighbours, and to about 0.03 electron. A positive imbalance makes Vzz more positive, but uneven p orbitals, which aren't counted, often outweigh it."]}, "run_times": {"this_property": ["r²SCAN single point with electric field gradients, 2 runs (12 atoms): 9 s (480 k-points) and 17 s (960 k-points) on 16 vCPUs (AMD EPYC).", "r²SCAN single point (12 atoms, 480 k-points): 15 s on 16 vCPUs (AMD EPYC).", "Together these used 11 vCPU-minutes."]}}